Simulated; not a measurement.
{"step": "Al(C2H5)F2* → AlF2* + C2H5*", "face": "Ni₂Al₃(10-11)", "about": "Part of a network of reactions for the thermal atomic layer deposition of Ni2Al3 on itself. The slab was cut from the crystal at rev-vdW-DF2's lattice (a = 4.023, c = 4.895 Å), and is 8.5 Å thick, with its lowest 56% of atoms held and Al outermost. In rev-vdW-DF2 it had the lowest surface energy of 27 endings of 9 low-index faces that aren't polar, each in its smallest cell, at chemical potentials midway between those of the film's equilibria with its two neighbouring solids. In rev-vdW-DF2's tests of this slab with Cl, CO and an adatom, a finer k-mesh than the energies' moved an energy of adsorption by up to 0.01 eV (0.9%), a wider cell (where the site was the same) by 0.01 eV (0.9%), and more held layers by 0.04 eV (2.9%), where the percentages are of those energies' mean size.", "method": "Plane-wave PAW DFT in our DFT code. rev-vdW-DF2 made the structures and vibrations, from starts that learned potentials proposed, and r²SCAN+rVV10, optB88-vdW and RPBE are single points on those structures. optB88-vdW is close kin to rev-vdW-DF2, so their agreement shows little, and RPBE has no dispersion, so it binds large fragments too weakly. A star marks what is adsorbed. Each fragment is alone in its cell on a clean face, where a film that grows is crowded and rough. Energies are electronic, with no zero-point energy unless they say so. The slab is Al60Ni30, with its lowest 50 atoms held, in a cell of 1.21 nm² by 25 Å, with a dipole correction. Its k-mesh is 2×2 shifted for structures and 3×3 for energies, which are extrapolated from a Gaussian smearing of 0.2 eV. Each energy had a search for lower electronic states. rev-vdW-DF2's also tested for a magnet, and the other methods have spin only where it found one. Wavenumbers are with the slab held still, so by the reduced mass the stretch of a bond to one of its atoms is too low, by up to about half where that atom is much the lighter. Reactants and products are each at their lowest found, and apart, from runs that aren't among those timed here. Free molecules and solids were relaxed in rev-vdW-DF2 too, in cells and meshes of their own, and each method has one cutoff for them and the slab. Atoms count as bonded within 1.22 times the sum of their covalent radii plus 0.1 Å, and hollows of different stacking aren't told apart.", "search": "The learned potential PET-MAD began 18 scans and 40 guesses with the bonds half made, and refined the lowest, which it also tried at 24 other places. Another learned potential climbed from 32 copies of the lowest tops. A second search began from a low pose of Al(C2H5)F2* that DFT had relaxed. DFT tried 4 of the lowest paths, and a lower one may exist. Moves between sites and conformers are taken to be faster than the step. One calculator jumped between all these structures, which is the likely cause of any warning on its trajectory's energy.", "known_errors": ["Against 15 barriers of small molecules on Ru, Rh, Ir and NiAl, derived from measurements (three are those of functionals that match molecular beams, one of them RPBE), the mean absolute error was 0.41 eV (46% of the mean size) in rev-vdW-DF2, 0.50 (55%) in r²SCAN+rVV10, 0.35 (39%) in optB88-vdW and 0.16 (18%) in RPBE. On average rev-vdW-DF2 put the 7 from the gas 0.56 eV (77%) too low, the 5 splittings on the surface 0.29 eV (31%) too low and the 3 recombinations 0.28 eV (22%) too high. In rev-vdW-DF2, 29 differences between them of over 0.2 eV (0.87 on average) were 58% off, and 86% had the right sign. So rev-vdW-DF2 missed our pass mark (0.2 eV and 25%, with differences under 50% off and 85% right in sign). RPBE met it. Trends between faces are barely tested. No measured case had a halogen, a precursor or a large ligand, or was on Mo or a silicide.", "In all 26 whole reactions that were checked against tabulated enthalpies (of metal halides, carbonyls and RuO₄), all four methods put the way from the gaseous precursor to the film too far uphill, by a mean 1.6 to 1.9 eV a molecule (47% to 57% of the mean size). Their spread doesn't show this error, and how it's shared among the steps is unknown.", "A random 162 steps were searched again on PET-MAD alone, about three times as hard and from another seed. In rev-vdW-DF2 its top was over 0.1 eV lower (about 14% of a typical barrier) in 24, and that much higher in 11. Only 10 of the lower ones were converged saddles that lead to the products, and those were at most 0.5 eV lower.", "As a test of the program alone, VASP made r²SCAN+rVV10 single points on the same structures for 1099 steps of smaller fragments without spin. Its barriers differed from our DFT code's by a mean 0.004 eV (0.6% of their mean size), and by at most 0.03."], "outcome": "The top is a saddle that was converged on DFT's forces, with a negative curvature along its mode. DFT relaxations from its two sides gave the structures before and after it. Those could stop at 0.05 eV/Å, so either may be a shelf and no true minimum.", "top_above_the_reactants_eV": {"rev-vdW-DF2": 0.53, "r²SCAN+rVV10": 0.57, "optB88-vdW": 0.57, "RPBE": 0.69, "range": "0.16 eV, 27% of their mean size (0.04 eV without RPBE)"}, "top_above_the_free_molecule_eV": {"rev-vdW-DF2": -1.83, "r²SCAN+rVV10": -2.05, "optB88-vdW": -1.91, "RPBE": -1.05, "range": "1.00 eV, 58% of their mean size (0.22 eV without RPBE)", "signs": "agree"}, "reaction_energy_eV": {"rev-vdW-DF2": 0.27, "r²SCAN+rVV10": 0.36, "optB88-vdW": 0.3, "RPBE": 0.32, "range": "0.09 eV, 29% of their mean size (0.09 eV without RPBE)", "signs": "agree"}, "rates": {"about": "By transition-state theory, at kT/h over the highest in free energy of the top and the two sides, with no tunnelling, diffusion or count of equivalent paths. Where two fragments meet, a constant is per site, and is to be multiplied by both coverages. The adsorbate's atoms vibrate harmonically on a rigid slab, with imaginary modes and those under 50 cm⁻¹ raised to that, which understates the entropy of what is loosely bound.", "°C": [200, 300, 400], "forward": {"rev-vdW-DF2_zero_point_change_to_the_top_eV": -0.03, "rev-vdW-DF2_prefactor_over_the_top_at_300_°C_per_s": "1.9e+12", "log10_rate_constant_per_s": {"rev-vdW-DF2": [6.9, 7.9, 8.6], "r²SCAN+rVV10": [6.5, 7.6, 8.3], "optB88-vdW": [6.5, 7.5, 8.2], "RPBE": [5.2, 6.4, 7.3], "range": [1.7, 1.5, 1.3], "range_without_RPBE": [0.4, 0.4, 0.4]}}, "backward": {"rev-vdW-DF2_zero_point_change_to_the_top_eV": 0.0, "rev-vdW-DF2_prefactor_over_the_top_at_300_°C_per_s": "7.1e+11", "log10_rate_constant_per_s": {"rev-vdW-DF2": [9.1, 9.6, 9.9], "r²SCAN+rVV10": [9.7, 10.1, 10.3], "optB88-vdW": [9.0, 9.5, 9.8], "RPBE": [7.9, 8.6, 9.1], "range": [1.8, 1.5, 1.2], "range_without_RPBE": [0.7, 0.6, 0.5]}}, "from_the_gas": {"about": "Of an ideal gas that is trapped at every collision, and then either leaves or takes this step, on 15 sites a nm².", "collisions_per_site_and_s_at_10_Pa": [8300.0, 7600.0, 7000.0], "log10_chance_per_collision": {"rev-vdW-DF2": [0.0, 0.0, 0.0], "r²SCAN+rVV10": [0.0, 0.0, 0.0], "optB88-vdW": [0.0, 0.0, 0.0], "RPBE": [0.0, 0.0, 0.0], "range": [0.0, 0.0, 0.0], "range_without_RPBE": [0.0, 0.0, 0.0]}}}, "in_rev-vdW-DF2": {"apart": {"Al(C2H5)F2*": "Al to 3 Al; F to 1 Al (×2)", "AlF2*": "Al to 3 Al; F to 1 Al", "C2H5*": "C to 1 Al"}, "along_the_path": {"before": {"eV_against_the_top_on_the_structures_mesh": 0.0, "parting_Al1–C2_Å": 2.29, "bonded": "Al to 3 Al; C to 1 Al; F to 1 Al"}, "top": {"eV_against_the_top_on_the_structures_mesh": 0.0, "parting_Al1–C2_Å": 2.52, "bonded": "Al to 3 Al; C to 1 Al; F to 1 Al"}, "after": {"eV_against_the_top_on_the_structures_mesh": -0.02, "parting_Al1–C2_Å": 3.32, "bonded": "Al to 2 Al; C to 1 Al; F to 1 Al"}}, "at_the_top": {"bonds_to_the_slab_Å": {"Al1–Al(s)": [2.5, 3.12, 3.15], "C2–Al(s)": [2.08], "F10–Al(s)": [1.89]}, "own_bonds_Å": {"Al1–C2": 2.52, "C2–C5": 1.53, "Al1–F9": 1.67, "Al1–F10": 1.84}, "bader_charge_e": -1.45, "bader_charges_e": {"Al1": 1.19, "C2": -0.73, "C5": 0.02, "F9": -0.87, "F10": -0.97}, "work_function_eV": {"clean": 3.87, "with_it": 4.3}, "largest_move_of_a_slab_atom_Å": 0.51, "wavenumbers_cm-1": "32i 75 79 84 122 154 161 181 221 239 248 358 398 451 541 788 843 926 975 1152 1166 1362 1414 1425 1439 2788 2875 2904 2953 2985", "structure_Å": "Al1 0.00 0.00 2.31; C2 -2.52 0.04 2.40; H3 -1.90 -0.66 3.03; H4 -3.47 -0.53 2.46; C5 -2.69 1.38 3.12; H6 -3.54 1.94 2.68; H7 -1.80 2.03 3.02; H8 -2.89 1.27 4.20; F9 0.21 0.16 3.96; F10 0.63 -1.70 1.97; Al(s) 0.78 -2.09 0.13; Al(s) -2.44 0.06 0.32; Al(s) 0.35 1.00 0.04"}}, "notes": ["No barrier was sought between the gas and its adsorbed state."], "run_times": ["a search for a fragment's poses with the learned potential PET-MAD (100 atoms): 995 s on 16 vCPUs (Intel Xeon).", "a search for a step's saddles with the learned potential PET-MAD, 2 runs (100 atoms): 1,460 to 1,746 s each on 16 vCPUs (AMD EPYC, Intel Xeon).", "rev-vdW-DF2 search for a saddle and its ends in our DFT code, with the learned potential PET-MAD choosing the steps, 3 runs (100 atoms): 447 to 2,839 s each on 16 vCPUs (AMD EPYC, Intel Xeon).", "rev-vdW-DF2 relaxation of a slab in our DFT code (90 atoms): 31 s on 16 vCPUs (AMD EPYC).", "rev-vdW-DF2 single point on a slab in our DFT code, with a search for lower electronic states, 3 runs (90 to 100 atoms): 43 to 650 s each on 16 vCPUs (AMD EPYC, Intel Xeon).", "r²SCAN+rVV10 single point on a slab in our DFT code, with a search for lower electronic states, 2 runs (90 to 100 atoms): 135 to 276 s each on 16 vCPUs (AMD EPYC, Intel Xeon).", "optB88-vdW single point on a slab in our DFT code, with a search for lower electronic states, 2 runs (90 to 100 atoms): 32 to 64 s each on 16 vCPUs (AMD EPYC).", "RPBE single point on a slab in our DFT code, with a search for lower electronic states, 2 runs (90 to 100 atoms): 42 to 49 s each on 16 vCPUs (AMD EPYC, Intel Xeon).", "searches for saddles and their ends with a learned potential, and not DFT (100 atoms): 16 s on one shared H100.", "rev-vdW-DF2 force constants of an adsorbate by finite differences in our DFT code, 2 runs (100 atoms): 566 to 568 s each on 16 vCPUs (AMD EPYC, Intel Xeon)."]}